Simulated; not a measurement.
{"formula": "SiSe2", "space_group": "P2_1/c", "property": "refractive index and optical absorption", "method": {"name": "r²SCAN+rVV10 by independent particles, moved to HSE06's gap, without excitons, local fields, phonons or spin–orbit coupling", "program": "dft", "known_error": "In our tests on 54 crystals with direct gaps over 1.2 eV, it missed the refractive index measured below the gap by 3% on average, while Abbe numbers were about a quarter too high, and absorption near the edge was often only half the measured."}, "notes": ["Local fields would lower the index and the absorption most for light polarised perpendicular to its layers. In our tests on four layered semiconductors, that index less the one within the layers was 0.2 to 0.6 too high, so a large birefringence may be half the real one, and a small one many times too small or of the wrong sign.", "The onsets share the error of HSE06's gap. In our tests on 150 semiconductors to which it gave 1 to 4 eV, HSE06 missed the measured gap by 0.3 eV on average, and was up to about 1 eV too narrow in ionic ones.", "The remaining notes are on the crystal's structure and ground state.", "A crystal with this formula and space group has been made, but this one began from another, predicted structure, and needn't have the same arrangement of atoms.", "The gap in r²SCAN+rVV10 is typically 20 to 30% too narrow, by our tests."], "values": {"refractive_index_at_long_wavelengths": 2.33, "electronic_permittivity": 5.43, "refractive_index_at_589_nm": 2.45, "refractive_index_at_589_nm_by_polarisation": {"nearly perpendicular to the ab plane": 2.36, "at 8° from a": 2.46, "along b": 2.53}, "birefringence_at_long_wavelengths": 0.129, "birefringence_at_589_nm": 0.166, "abbe_number": 15, "onset_of_direct_absorption_at_1_per_μm_eV": 3.43, "onset_above_band_gap_eV": 0.34, "onset_of_direct_absorption_at_10_per_μm_eV": 3.73, "direct_absorption_at_589_nm_per_μm": 0, "efficiency_of_an_ideal_solar_cell_0.5_μm_thick_by_direct_absorption_percent": 1.7}, "structure": {"cell": {"a": 6.877, "b": 16.45, "c": 11.982, "beta": 90.69}, "sites": [["Si", "4e", 0.1616, 0.1543, 0.2789], ["Si", "4e", 0.1658, 0.5034, 0.2927], ["Si", "4e", 0.3355, 0.1507, 0.7227], ["Si", "4e", 0.336, 0.693, 0.2247], ["Se", "4e", 0.0888, 0.6707, 0.0996], ["Se", "4e", 0.1617, 0.0274, 0.2011], ["Se", "4e", 0.161, 0.2467, 0.1384], ["Se", "4e", 0.2236, 0.1119, 0.8938], ["Se", "4e", 0.281, 0.0347, 0.6219], ["Se", "4e", 0.3324, 0.6092, 0.3757], ["Se", "4e", 0.3379, 0.676, 0.7879], ["Se", "4e", 0.4177, 0.171, 0.3986]], "relaxed_in": "r²SCAN+rVV10", "starting_structure": "a guess, made by putting other elements into another crystal's structure, and relaxing or resizing it with learned potentials"}, "ground_state": {"method": "r²SCAN+rVV10", "program": "dft", "energy_above_hull_meV_per_atom": 0, "magnetic_order": "none"}, "notes_on_the_results": {"notes": ["Every transition is moved up by 0.54 eV, which makes the least direct gap 3.10 eV, as in HSE06. That is also its band gap, to within 0.02 eV.", "The transition across r²SCAN+rVV10's least direct gap, at Γ, is weak: its Kane energy 2|p|²/m is 0.02 eV, as a mean over polarisations. That is summed over the 2 transitions within about 0.03 eV of the lowest. The first transition at that point whose mean Kane energy is 1 eV or more lies 0.95 eV higher.", "Direct absorption that is under 1 per μm, but can still matter in a thick piece, begins at the least direct gap of 3.10 eV.", "Some polarisation reaches 1 per μm at 3.40 eV, and at 3.53 eV all of them do, a spread of 0.13 eV. The first polarisation lies along b and the last at 18° from c, 90° apart.", "Up to 10 eV, the mean ε₂, smoothed by 0.1 eV, has a peak of 9.6 at 6.7 eV.", "Sunlight (AM1.5G) offers 1.4 mA/cm² above the band gap of 3.09 eV, of which a film 500 nm thick on a mirror, with no reflection at its front, absorbs 0.7. With only the radiative loss of a perfect absorber with that gap, a film's efficiency would be 1.7%."]}, "run_times": {"this_property": ["HSE06 single point with band energies (48 atoms, 4 k-points, bands at 6 k-points): 67 s on 32 vCPUs (AMD EPYC).", "r²SCAN+rVV10 single point with independent-particle optics (48 atoms, 16 k-points, 527 bands, k·p interpolation between the k-points): 70 s on 16 vCPUs (AMD EPYC).", "r²SCAN+rVV10 single point with independent-particle optics (48 atoms, 16 k-points, 1 k-point for the optics, 101 empty bands): 76 s on 16 vCPUs (AMD EPYC).", "Together these used 75 vCPU-minutes."]}}